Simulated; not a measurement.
{"formula": "Mn3Sn2", "space_group": "R-3m", "property": "electric field gradients and quadrupole couplings", "method": {"name": "r²SCAN", "program": "dft", "known_error": "In our tests on 74 crystals, none a known magnet or with a U, 83 quadrupole couplings lay typically 10% from the measured ones, but small ones can be far off, and in four salts with nearly degenerate d orbitals Fe's Mössbauer splittings were mostly 1.6 to 3 times too large."}, "notes": ["The gradients are for atoms at rest. Vzz is the tensor's principal value of largest size. A coupling is the size of eQVzz/h, for the isotope's tabulated quadrupole moment Q (Stone, IAEA, INDC(NDS)-0833, 2021). A site's number counts its element's sites in the structure's order.", "Spin–orbit coupling is left out, which can move the gradients at and beside Sn. In our tests it moved some heavy elements' by next to nothing, and Bi's in Bi₂Se₃ by over half.", "The remaining notes are on the crystal's structure and ground state.", "r²SCAN can give a metal moments that are too large, or that the real one lacks, and can choose the wrong order.", "r²SCAN's large moments on Mn made several metals' volumes over 5% too large in our tests."], "caution": "Some of these results are doubtful; see the notes after them.", "structure": {"cell": {"a": 5.598, "c": 20.793}, "sites": [["Mn", "18h", 0.1637, 0.8363, 0.4436], ["Sn", "6c", 0, 0, 0.1103], ["Sn", "6c", 0, 0, 0.3316]], "relaxed_in": "r²SCAN", "starting_structure": "a guess, made by putting other elements into another crystal's structure, and relaxing or resizing it with learned potentials"}, "values": {"sites": {"Mn": {"Vzz_1e21_V_per_m2": -3.37, "asymmetry": 0.69, "isotope": "55Mn", "quadrupole_coupling_size_MHz": 26.9, "highest_NQR_line_MHz": 7.49}, "Sn1": {"Vzz_1e21_V_per_m2": 12.8, "asymmetry": 0.22}, "Sn2": {"Vzz_1e21_V_per_m2": -21.6, "asymmetry": 0.15}}}, "ground_state": {"method": "r²SCAN", "program": "dft", "energy_above_hull_meV_per_atom": 8, "magnetic_order": "antiferromagnetic"}, "notes_on_the_results": {"notes": ["By Löwdin's projections, Mn's d orbitals hold 5.70 electrons, and dxy + dx²−y² − (dxz + dyz)/2 − dz² is −0.11, with z along the axis of Vzz. These counts move charge from anions to cations, so they compare only between sites with like neighbours, and to about 0.03 electron. A positive imbalance makes Vzz more positive, but uneven p orbitals, which aren't counted, often outweigh it.", "At Sn1 and Sn2, a coarser mesh of k-points may change the gradient by up to a quarter, or by 0.04 × 10²¹ V/m² where it is small.", "The gradients are those of the magnetic state, whose order, uneven filling of the orbitals or slight distortion can give a site a gradient or an asymmetry that the structure's symmetry forbids. Where it makes a site's atoms differ, the largest is given. Vzz runs from −3.37 to −2.58 at Mn. An NQR line leaves out the hyperfine field of that order, which would split it.", "The remaining notes are on the crystal's structure and ground state.", "The crystal lies 8 meV per atom above another structure of this formula, one from the Materials Project in space group Pnma.", "In its magnetic order, a distortion strains the crystal by up to 1.5% and shifts atoms by up to 0.05 Å, which is averaged out in the structure that is given."]}, "run_times": {"this_property": ["r²SCAN single point with electric field gradients, 2 runs (20 atoms, spin-polarised): 97 s (240 k-points) and 3.1 min (576 k-points) on 16 vCPUs (AMD EPYC).", "r²SCAN single point (20 atoms, 240 k-points, spin-polarised): 2.2 min on 16 vCPUs (AMD EPYC).", "Together these used 1.9 vCPU-hours."]}}